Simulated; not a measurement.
{"formula": "Ca2Ga2O5", "space_group": "Ima2", "property": "relaxed structure and formation energy", "method": {"name": "r²SCAN", "program": "dft", "known_error": "On oxides and halides in our tests, it missed measured formation enthalpies by 0.07 eV per atom and volumes by 1% on average. Its competing phases and elements may have used one too. Put on one zero, their energies agreed within 0.13 meV per atom in nine of ten, but about one magnetic run in fifty ended in another state."}, "notes": ["A learned potential took the relaxation's first steps, and DFT finished it. No distortion of lower symmetry was looked for, except any that an order of spins or orbitals brings, so the crystal may be unstable against one.", "The hull is built from a list of measured and predicted phases of these elements, in the same method. Most of those were relaxed by a learned potential and then loosely by DFT, which in a few left the potential's cell as it was.", "A label such as Ga1 counts that element's sites, in the structure's order.", "The formation energy is relative to fcc Ca, α-Ga and O₂ molecules.", "Our list of phases has no other structure of this formula, so none was compared.", "The gap in r²SCAN is typically 20 to 30% too narrow, by our tests."], "structure": {"cell": {"a": 14.58, "b": 5.571, "c": 5.352}, "sites": [["Ca", "8c", 0.1071, 0.0276, 0], ["Ga", "4a", 0, 0, 0.4883], ["Ga", "4b", 0.25, 0.5707, 0.0353], ["O", "4b", 0.25, 0.6237, 0.3853], ["O", "8c", 0.0142, 0.7457, 0.24], ["O", "8c", 0.1411, 0.0701, 0.4578]], "relaxed_in": "r²SCAN", "before_relaxation": {"source": "a calculated one from the Materials Project", "space_group": "Ima2", "cell": {"a": 14.706, "b": 5.649, "c": 5.431}, "sites": [["Ca", "8c", 0.1076, 0.0284, 0], ["Ga", "4a", 0, 0, 0.4866], ["Ga", "4b", 0.25, 0.5705, 0.0307], ["O", "4b", 0.25, 0.6237, 0.3807], ["O", "8c", 0.0151, 0.7451, 0.2381], ["O", "8c", 0.1418, 0.0732, 0.4506]]}}, "values": {"formation_energy_eV_per_atom": -2.633, "energy_above_hull_meV_per_atom": 9, "cohesive_energy_eV_per_atom": 5.3, "band_gap_eV": 3.0, "gap_is_direct": true, "least_direct_gap_eV": 3.0, "density_g_per_cm3": 4.58, "volume_Å3_per_atom": 12.07, "magnetic_order": "none", "dimensions_of_bonding": 3, "is_polar": true, "nearest_neighbours_Å": {"Ga–O": 1.82, "Ca–O": 2.31}, "neighbours": {"Ca": "8 O (7 at 2.31 to 2.56 and 1 at 2.95 Å) [1 more O at 3.37 Å]", "Ga1": "6 O (2 at 1.93, 2 at 1.95 and 2 at 2.10 Å) [GaO₆ octahedron, angles 85 to 95°]", "Ga2": "4 O (2 at 1.82, 1 at 1.88 and 1 at 1.90 Å) [GaO₄ tetrahedron, angles 106 to 122°]", "O1": "2 Ga at 1.88 and 1.90 Å (124° apart) and 2 Ca at 2.33 Å", "O2": "2 Ga at 1.93 and 1.95 Å (168° apart) and 4 Ca at 2.44 to 2.56 Å", "O3": "2 Ga at 1.82 and 2.10 Å and 3 Ca (1 at 2.31, 1 at 2.51 and 1 at 2.95 Å)"}, "shortest_distances_of_other_pairs_Å": {"Ca–Ga": 3.05, "Ca–Ca": 3.14, "Ga–Ga": 3.34}, "lowest_mixture_of_other_formulas": [{"formula": "Ca3Ga4O9", "space_group": "Cmm2", "share_of_atoms": 0.889, "formation_energy_eV_per_atom": -2.57, "structure_is_from": "the Materials Project"}, {"formula": "CaO", "space_group": "Fm-3m", "share_of_atoms": 0.111, "formation_energy_eV_per_atom": -3.219, "structure_is_from": "the Materials Project"}], "energy_above_that_mixture_meV_per_atom": 9}, "notes_on_the_results": {"notes": ["Through its 8 O, Ca shares faces with 3 Ca and 3 Ga, edges with 2 Ga, and corners with 9 Ca and 3 Ga. Through its 6 O, Ga1 shares faces with 6 Ca, edges with 2 Ca, and corners with 6 Ga (Ga–O–Ga 139 to 168°). Through its 4 O, Ga2 shares edges with 2 Ca, and corners with 6 Ca and 4 Ga (Ga–O–Ga 124 to 139°).", "The relaxed crystal is itself among the listed phases, one from the Materials Project, and the Materials Project or the COD lists a sample in its space group.", "No moments survive from a start with parallel spins.", "The band gap is direct, at Γ."]}, "run_times": {"relaxation_and_ground_state": ["r²SCAN single point, 2 runs (18 atoms): 25 s (48 k-points, spin-polarised) and 25 s (200 k-points) on 4 vCPUs (AMD EPYC).", "r²SCAN relaxation (18 atoms, 48 k-points, 5 steps): 21 s on 4 vCPUs (AMD EPYC).", "r²SCAN single point with band energies (18 atoms, 48 k-points, bands at 62 k-points): 15 s on 16 vCPUs (AMD EPYC).", "r²SCAN single point with band energies (18 atoms, 48 k-points, bands at 4 k-points): 12 s on 4 vCPUs (AMD EPYC).", "Together these used 9.5 vCPU-minutes."]}}